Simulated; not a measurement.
{"formula": "La2MgRh3Sn4", "space_group": "P-4m2", "property": "optical response and colour of a metal", "method": {"name": "r²SCAN", "program": "dft", "known_error": "In our tests on 21 metals, its reflectance near 633 nm missed the measured one by 4 percentage points in the median, but by 19 to 28 in copper, TiN and AuAl₂, and in an earlier test by 38 in VN."}, "notes": ["The spectrum is that of independent particles, without local fields or spin–orbit coupling. The free electrons' damping isn't calculated, but taken as 0.1 eV. The transitions between bands are smeared by 0.1 eV, and their lifetimes, which would smooth peaks and dips, are left out.", "A reflectance is a flat surface's at normal incidence, and the colour is that of its mirror reflection in daylight. They and ε are means over polarisations. The film is free-standing and has that mean ε, and the sunlight is AM1.5G. The sphere is far smaller than the wavelength, and a value for a range is a mean over photon energy.", "r²SCAN misplaces the f levels of La, so the transitions from or to them are unreliable.", "The lowest plasmon is taken as the first energy at which ε₁ rises through zero with an ε₂ under 2, or under 5 if that zero is sharp. The strongest peak of energy loss can lie far higher. Over 8 eV ε₁ often grazes zero, so the plasmon can be many eV wide, and another zero could have counted. Its energy hasn't been tested against measurement."], "structure": {"cell": {"a": 4.514, "c": 11.172}, "sites": [["La", "2g", 0, 0.5, 0.2597], ["Mg", "1a", 0, 0, 0], ["Rh", "1b", 0.5, 0.5, 0], ["Rh", "2g", 0, 0.5, 0.6239], ["Sn", "1c", 0.5, 0.5, 0.5], ["Sn", "1d", 0, 0, 0.5], ["Sn", "2g", 0, 0.5, 0.8568]], "relaxed_in": "r²SCAN", "starting_structure": "a calculated one from the Alexandria database"}, "values": {"unscreened_plasma_energy_of_free_electrons_eV": 3.77, "least_unscreened_plasma_energy_over_polarisations_eV": 2.2, "polarisation_of_plasmon_and_onset": "across c", "lowest_plasmon_eV": 13.39, "interband_onset_eV": null, "reflectance_percent": {"450 nm": 39, "550 nm": 47, "633 nm": 46, "650 nm": 48}, "permittivity_at_633_nm": {"ε1": -0.86, "ε2": 12}, "interband_ε2": {"0.5 eV": 71, "0.75 eV": 39, "1 eV": 30, "1.25 eV": 19, "1.5 eV": 14, "2 eV": 12, "3 eV": 8.9, "5 eV": 7.8}, "plasmonic_quality_−ε1/ε2_at_633_nm": 0.07, "colour_CIELAB": {"L*": 73, "a*": -3, "b*": 7, "C*": 8}, "sunlight_absorbed_by_an_opaque_piece_percent": 44, "daylight_through_a_10_nm_film_percent": 35, "width_of_hyperbolic_range_eV": 0.0, "absorption_of_a_small_sphere_in_water_um2_per_um3": {"400 to 700 nm": 22, "700 to 1350 nm": 7.9}, "mean_interband_ε2_from_800_to_2500_nm": 31}, "ground_state": {"method": "r²SCAN", "program": "dft", "energy_above_hull_meV_per_atom": 63, "magnetic_order": "none"}, "notes_on_the_results": {"notes": ["The free electrons' plasma energy is 3.77 eV (4.3 across c and 2.2 along c). The plasmon is given for light polarised across c, where the crystal conducts best. That polarisation's ε₁ first rises through zero at 2.68 eV, but with an ε₂ of 8.6 that is too damped to count as a plasmon. The lowest zero that is sharp, or has little loss, is the plasmon at 13.39 eV.", "For light polarised across c, the ε₂ of the transitions between bands is already over 1 at 0.3 eV, the lowest energy that is looked at, so no onset is given. A clear window, in which it stays under 1 just above the plasmon, is looked for only where the plasmon lies under 5 eV.", "At 633 nm, depending on the polarisation, it reflects 47% across c and 44% along c, a contrast of 3 points.", "The absorption of a small sphere of it in water has no strong, clear peak between 0.5 and 5 eV, but rises to 58 μm² per μm³ by 5 eV. The sphere's plasmon needs ε₁ near −3.5 and a small ε₂.", "From 4.73 eV to 5.56 eV, ε₁ is negative for one polarisation and positive for another, and that is the widest of several such stretches. But to count as hyperbolic it has to be larger in size than ε₂ in both, and no such range is 0.05 eV wide. Within that stretch it comes nearest at 5.29 eV, where ε is 1.1 + 7.8i across c and −1.1 + 7.8i along c."]}, "run_times": {"this_property": ["r²SCAN single point with independent-particle optics (10 atoms, 256 k-points, 128-point k-mesh for the optics, 177 bands, k·p interpolation between the k-points): 3.4 min on 4 vCPUs (Intel Xeon)."]}}